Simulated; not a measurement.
{"material": "amorphous SiO₂/largely crystalline HfO₂ with an oxide layer of 50% Lu and 50% Pa", "family": "dipole layers between amorphous silica and largely crystalline hafnia", "design": {"dopant": "Lu", "codopant": "Pa", "share": 50}, "added_cations_1e14_per_cm2": {"Lu": 3.63, "Pa": 3.63}, "method": "Learned potentials made this structure. NEP89 quenched the two films, and PET-MAD relaxed them, and then, with every mass set to 25 u, melted the middle of the stack at 5000 K, held it at 3200 K for 4.5 ps, cooled it to 1400 K in 9 ps and then to 100 K, and relaxed it. r²SCAN at 500 eV (PAW, Γ point, dipole correction) then relaxed it for up to 12 steps, towards 0.12 eV/Å. Atoms tagged 0 stayed where the potentials put them, and those tagged 2 moved as one body. The undoped stacks' and crystalline oxides' values were calculated beforehand in the DFT code, with the same PAW files. A threshold shift is the vacuum step of a blank, which is the same stack with a layer of HfO₂, less this stack's.", "check_against_measurements": "This method missed its check: for six elements, differences between mean shifts were 0.32 V off, where 0.25 was allowed and predicting no change gives 0.44. That supports a large change's direction, and not its size. The other quantities are unchecked. No measured shift was compared for Lu. No measured shift was compared for Pa.", "limits": "There is no silicon channel, gate metal or fixed charge, and the layer was put at the interface by hand. The potentials have no explicit long-range electrostatics. PET-MAD's energies favour large dipoles more than r²SCAN's do, so it probably exaggerates differences between layers. The slab's free faces can set its gap. The melt's height is fixed by an assumed volume for each oxide, which the added thickness mostly repeats.", "note": "This is one small glass. Its step scatters from glass to glass by 0.6 to 1.2 V, depending on the layer, so only the mean of many is a prediction. A state's shares are as the DFT code divides it among the atoms, and another division would give other shares.", "zero_of_the_shifts": "The blank only adds HfO₂ to HfO₂, which should shift nothing, yet its vacuum step lies 0.26 ± 0.05 V from that of the stack with no layer, for an unknown cause. So the zero of these shifts is unsure by about that much, and those from the blank were mostly more negative than the measured ones.", "threshold_shift_of_all_cells_V": {"mean": 0.011, "standard_error": 0.061, "cells": 128, "mean_from_the_stack_with_no_layer": 0.276}, "r2SCAN": {"vacuum_step_hafnia_less_silica_eV": -1.83, "slab_gap_eV": 2.793, "highest_filled_state_shares": {"O": 0.92, "Si": 0.03, "Hf": 0.0, "Pa": 0.01, "Lu": 0.04}, "lowest_empty_state_shares": {"O": 0.09, "Si": 0.0, "Hf": 0.0, "Pa": 0.9, "Lu": 0.0}, "threshold_shift_V": -0.094, "largest_force_left_eV_per_angstrom": 0.12, "dopants": {"Lu": {"effective_coordination_number": 5.48, "oxygen_bond_angstrom": 2.221, "share_of_its_oxygens_on_Si": 0.53, "share_of_its_oxygens_on_Hf": 0.42}, "Pa": {"effective_coordination_number": 5.22, "oxygen_bond_angstrom": 2.182, "share_of_its_oxygens_on_Si": 0.45, "share_of_its_oxygens_on_Hf": 0.5}}, "Si_O_Si_bridges": 38, "oxygens_on_one_Si": 20, "O_O_bonds": 0}, "structure_from_the_learned_potentials": {"cell_angstrom": [10.5, 10.5, 29.0], "elements": "O O O O O Si O Si O O O O Si O Si O Si O Si O O O O Si O Si Si Si O Si O O O Si O Si Si O Si Si O O Si O O Si O Si O O O O O O O Si Si O O O O Si O O O O O O Si O O Si O O O O Hf O Hf Hf Hf Hf O O O O O O O Hf O O O O O O Hf O Hf Hf O O O O O O Hf O O O O Hf O Hf O O O Hf O Hf O O O O Hf O O O O O Hf Hf Hf O O Hf Hf O O Hf O Hf Hf Hf O Pa Lu O O O O O O Pa O Lu O Lu O O Pa O O O Pa Lu O O", "tags": "111010001010100110011111111010010001111111010010001100111010000001000010112111222221212221211121221211112122112121212222221122122212111112112112111111111111111111111111", "positions_angstrom": [[4.739, 1.123, 10.423], [2.561, 7.435, 9.491], [8.281, 5.723, 13.631], [7.817, 4.798, 7.832], [1.297, 0.861, 13.955], [1.522, 1.25, 6.081], [5.402, 3.393, 7.575], [4.64, 0.647, 6.212], [5.975, 9.336, 9.52], [2.52, 8.545, 5.261], [3.818, 4.883, 9.551], [1.077, 5.396, 6.562], [4.849, 10.488, 9.242], [9.558, 6.74, 7.793], [8.636, 4.002, 6.676], [9.433, 1.009, 9.099], [0.663, 4.895, 16.433], [3.071, 0.876, 5.967], [10.462, 2.067, 8.435], [5.546, 7.765, 16.973], [0.997, 6.509, 13.467], [7.569, 6.923, 9.444], [5.133, 10.315, 12.512], [8.22, 4.233, 13.004], [7.813, 1.417, 11.218], [2.03, 5.541, 12.661], [4.507, 8.997, 16.622], [1.106, 8.886, 5.979], [9.392, 3.813, 11.978], [4.436, 5.568, 5.58], [0.708, 10.421, 5.518], [0.422, 2.99, 9.721], [4.964, 9.688, 5.579], [10.241, 6.297, 6.374], [1.336, 2.779, 5.476], [6.463, 7.878, 10.21], [3.619, 6.401, 10.205], [9.71, 9.136, 14.882], [3.983, 0.784, 11.863], [9.123, 0.576, 10.65], [3.176, 6.298, 11.766], [5.708, 5.264, 20.223], [2.011, 4.146, 6.108], [10.413, 0.974, 11.605], [1.316, 8.785, 7.605], [4.153, 4.334, 8.06], [2.481, 0.235, 11.739], [5.995, 3.208, 6.051], [0.04, 7.7, 5.596], [4.352, 5.691, 7.201], [9.58, 5.203, 9.878], [3.701, 7.837, 19.165], [7.597, 3.036, 5.945], [9.241, 5.176, 5.706], [3.265, 10.015, 9.296], [1.024, 0.196, 12.509], [10.422, 4.138, 10.763], [9.753, 3.099, 7.417], [6.801, 8.051, 11.788], [5.626, 4.54, 5.186], [3.855, 8.33, 7.5], [4.02, 8.399, 5.87], [4.667, 7.1, 5.134], [5.421, 1.825, 5.447], [1.115, 1.322, 7.626], [8.835, 9.53, 10.815], [2.792, 3.655, 7.461], [5.012, 0.698, 7.797], [2.661, 8.774, 8.522], [3.067, 4.83, 5.066], [4.128, 2.071, 12.841], [8.626, 5.834, 8.762], [8.283, 3.092, 14.213], [5.079, 7.042, 10.186], [2.319, 1.889, 23.933], [6.548, 1.636, 15.955], [2.243, 6.916, 17.998], [7.808, 0.169, 13.643], [7.569, 8.287, 23.506], [2.317, 5.701, 22.41], [0.568, 8.288, 23.508], [0.569, 3.037, 23.508], [7.569, 6.814, 22.118], [9.299, 0.286, 20.324], [0.568, 9.539, 21.923], [9.35, 1.323, 16.242], [0.569, 1.566, 22.118], [5.819, 7.142, 23.932], [0.569, 4.288, 21.925], [0.705, 1.552, 17.113], [9.316, 9.581, 23.879], [9.004, 8.429, 19.333], [6.684, 4.713, 16.182], [4.738, 2.784, 18.458], [9.317, 1.889, 23.931], [9.446, 5.27, 20.189], [4.069, 8.287, 23.509], [7.567, 1.564, 22.117], [4.187, 9.679, 19.816], [5.818, 5.7, 22.41], [2.637, 1.387, 16.461], [0.486, 7.549, 16.75], [5.801, 0.368, 20.31], [0.86, 7.677, 19.236], [2.318, 7.14, 23.934], [0.771, 5.265, 18.089], [5.817, 0.451, 22.407], [9.318, 7.14, 23.933], [7.72, 3.114, 18.518], [7.425, 10.277, 17.821], [4.066, 4.287, 21.927], [0.403, 9.574, 19.73], [7.568, 9.538, 21.922], [7.323, 6.455, 15.254], [4.066, 9.537, 21.924], [2.364, 2.91, 19.886], [2.316, 9.582, 23.882], [2.317, 0.452, 22.408], [0.568, 6.815, 22.119], [9.318, 0.452, 22.407], [5.818, 1.891, 23.932], [5.817, 4.332, 23.884], [0.038, 2.734, 18.52], [7.519, 6.104, 18.552], [7.568, 3.036, 23.508], [4.068, 1.565, 22.119], [6.06, 8.384, 19.841], [4.068, 6.813, 22.122], [7.566, 4.288, 21.925], [2.315, 4.332, 23.885], [5.558, 6.843, 18.737], [9.318, 5.701, 22.409], [7.559, 9.82, 19.766], [2.322, 10.372, 20.217], [4.304, 3.116, 15.525], [3.886, 4.115, 19.704], [7.625, 4.558, 19.784], [9.318, 4.33, 23.881], [0.522, 10.29, 17.926], [0.773, 4.067, 19.814], [5.819, 9.582, 23.881], [9.53, 6.955, 18.088], [4.619, 1.674, 16.882], [4.068, 3.036, 23.509], [7.246, 8.308, 14.386], [1.299, 8.282, 14.733], [2.55, 2.539, 14.416], [1.233, 4.682, 11.517], [2.784, 4.602, 13.753], [4.483, 10.178, 17.804], [0.51, 9.162, 12.719], [5.086, 9.752, 15.336], [5.443, 6.442, 14.523], [6.623, 1.683, 12.924], [9.537, 5.191, 16.331], [5.258, 8.37, 13.462], [2.33, 5.467, 20.201], [8.708, 8.753, 12.721], [8.297, 7.688, 16.653], [2.043, 5.749, 16.068], [8.027, 9.873, 15.91], [6.765, 3.761, 12.405], [3.081, 8.296, 13.931], [0.91, 3.39, 15.892], [8.071, 3.117, 16.411], [4.134, 5.175, 15.552], [3.984, 5.506, 18.023], [3.016, 8.31, 16.61]]}, "structure_after_r2SCAN": {"cell_angstrom": [10.5, 10.5, 29.0], "elements": "O O O O O Si O Si O O O O Si O Si O Si O Si O O O O Si O Si Si Si O Si O O O Si O Si Si O Si Si O O Si O O Si O Si O O O O O O O Si Si O O O O Si O O O O O O Si O O Si O O O O Hf O Hf Hf Hf Hf O O O O O O O Hf O O O O O O Hf O Hf Hf O O O O O O Hf O O O O Hf O Hf O O O Hf O Hf O O O O Hf O O O O O Hf Hf Hf O O Hf Hf O O Hf O Hf Hf Hf O Pa Lu O O O O O O Pa O Lu O Lu O O Pa O O O Pa Lu O O", "tags": "111010001010100110011111111010010001111111010010001100111010000001000010112111222221212221211121221211112122112121212222221122122212111112112112111111111111111111111111", "positions_angstrom": [[4.821, 1.039, 10.418], [2.559, 7.431, 9.509], [8.38, 5.428, 13.548], [7.817, 4.798, 7.832], [1.35, 0.444, 13.982], [1.522, 1.25, 6.081], [5.402, 3.393, 7.575], [4.64, 0.647, 6.212], [6.025, 9.308, 9.449], [2.52, 8.545, 5.261], [3.836, 4.879, 9.551], [1.077, 5.396, 6.562], [4.881, 10.447, 9.206], [9.558, 6.74, 7.793], [8.636, 4.002, 6.676], [9.46, 1.011, 9.134], [0.861, 4.385, 16.313], [3.071, 0.876, 5.967], [10.462, 2.067, 8.435], [5.826, 7.272, 16.807], [1.245, 6.308, 13.568], [7.54, 6.902, 9.361], [5.22, 10.071, 12.42], [8.308, 3.947, 12.915], [7.89, 1.233, 11.287], [2.17, 5.345, 12.636], [4.732, 8.483, 16.504], [1.106, 8.886, 5.979], [9.44, 3.621, 11.831], [4.436, 5.568, 5.58], [0.708, 10.421, 5.518], [0.499, 3.006, 9.661], [4.964, 9.688, 5.579], [10.241, 6.297, 6.374], [1.336, 2.779, 5.476], [6.473, 7.854, 10.132], [3.624, 6.389, 10.197], [9.887, 8.801, 14.782], [4.093, 0.591, 11.82], [9.2, 0.458, 10.648], [3.277, 6.199, 11.779], [5.969, 4.699, 20.042], [2.011, 4.146, 6.108], [10.51, 0.805, 11.6], [1.316, 8.785, 7.605], [4.153, 4.334, 8.06], [2.558, 0.15, 11.732], [5.995, 3.208, 6.051], [0.04, 7.7, 5.596], [4.352, 5.691, 7.201], [9.585, 5.234, 9.901], [3.966, 7.268, 18.976], [7.597, 3.036, 5.945], [9.241, 5.176, 5.706], [3.29, 9.999, 9.298], [1.094, -0.062, 12.45], [10.465, 4.126, 10.693], [9.753, 3.099, 7.417], [6.898, 7.93, 11.691], [5.626, 4.54, 5.186], [3.855, 8.33, 7.5], [4.02, 8.399, 5.87], [4.667, 7.1, 5.134], [5.421, 1.825, 5.447], [1.115, 1.322, 7.626], [8.953, 9.396, 10.711], [2.792, 3.655, 7.461], [5.012, 0.698, 7.797], [2.661, 8.774, 8.522], [3.067, 4.83, 5.066], [4.305, 1.81, 12.858], [8.626, 5.834, 8.762], [8.52, 2.763, 14.069], [5.058, 7.081, 10.184], [2.581, 1.266, 23.755], [6.734, 1.266, 15.615], [2.484, 6.345, 17.856], [7.973, -0.172, 13.544], [7.83, 7.664, 23.328], [2.579, 5.078, 22.233], [0.83, 7.665, 23.331], [0.83, 2.414, 23.33], [7.83, 6.191, 21.94], [9.557, -0.267, 20.145], [0.829, 8.916, 21.746], [9.425, 0.899, 16.123], [0.831, 0.942, 21.941], [6.081, 6.519, 23.754], [0.831, 3.665, 21.748], [0.854, 1.026, 16.877], [9.578, 8.958, 23.702], [9.245, 7.933, 19.101], [6.816, 4.327, 15.932], [4.968, 2.188, 18.247], [9.579, 1.266, 23.754], [9.695, 4.654, 20.065], [4.331, 7.664, 23.332], [7.829, 0.941, 21.94], [4.439, 9.102, 19.66], [6.079, 5.077, 22.232], [2.813, 0.881, 16.277], [0.751, 7.023, 16.552], [6.045, -0.203, 20.147], [1.097, 7.157, 19.049], [2.58, 6.517, 23.757], [0.94, 4.745, 17.962], [6.079, -0.172, 22.23], [9.58, 6.517, 23.756], [7.933, 2.618, 18.289], [7.556, 9.818, 17.667], [4.328, 3.664, 21.749], [0.662, 9.048, 19.531], [7.829, 8.915, 21.744], [7.366, 6.162, 15.128], [4.328, 8.914, 21.747], [2.624, 2.348, 19.717], [2.577, 8.959, 23.705], [2.579, -0.171, 22.231], [0.83, 6.192, 21.941], [9.58, -0.171, 22.229], [6.08, 1.268, 23.755], [6.079, 3.709, 23.707], [0.299, 2.176, 18.337], [7.791, 5.549, 18.359], [7.83, 2.413, 23.331], [4.33, 0.942, 21.942], [6.319, 7.824, 19.656], [4.33, 6.19, 21.944], [7.828, 3.664, 21.747], [2.577, 3.708, 23.707], [5.823, 6.281, 18.566], [9.58, 5.078, 22.232], [7.804, 9.288, 19.578], [2.57, 9.795, 20.048], [4.427, 2.662, 15.414], [4.152, 3.527, 19.508], [7.887, 4.006, 19.612], [9.579, 3.707, 23.704], [0.762, 9.757, 17.697], [1.029, 3.5, 19.646], [6.08, 8.959, 23.704], [9.759, 6.488, 17.83], [4.805, 1.126, 16.646], [4.33, 2.413, 23.332], [7.362, 7.99, 14.246], [1.474, 8.127, 14.676], [2.665, 2.176, 14.304], [1.251, 4.692, 11.466], [2.909, 4.256, 13.585], [4.637, 9.65, 17.678], [0.621, 8.894, 12.546], [5.311, 9.366, 15.283], [5.5, 6.164, 14.356], [6.718, 1.384, 12.991], [9.736, 4.713, 16.207], [5.33, 8.073, 13.297], [2.594, 4.896, 19.988], [8.861, 8.485, 12.567], [8.502, 7.299, 16.461], [2.299, 5.122, 16.022], [8.132, 9.501, 15.729], [6.819, 3.46, 12.463], [3.19, 8.319, 13.774], [1.004, 2.891, 15.713], [8.273, 2.772, 16.216], [4.36, 4.729, 15.418], [4.275, 4.955, 17.846], [3.286, 7.726, 16.412]]}, "run_times": ["melt and quench of 2 cells with the learned potential PET-MAD, 64 runs (168 atoms): 2,762 to 5,632 s each on 4 vCPUs (AMD EPYC, Intel Xeon).", "r²SCAN relaxation, 128 runs (168 atoms): 359 to 2,607 s each on 16 vCPUs (AMD EPYC, Intel Xeon).", "HSE06 single point, 4 runs (168 atoms): 468 to 1,078 s each on 16 vCPUs (AMD EPYC, Intel Xeon)."]}